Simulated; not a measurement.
{"formula": "Hf2ZrIr9", "space_group": "P4/mmm", "property": "relaxed structure and formation energy", "method": {"name": "r²SCAN", "program": "dft", "known_error": "On alloys and other crystals with few anions or none in our tests, it missed measured formation enthalpies by 0.05 eV per atom and volumes by 1.5% on average. Its competing phases and elements may have used any of our builds. Put on one zero, their energies agreed within 0.13 meV per atom in nine of ten, but about one magnetic run in fifty ended in another state."}, "notes": ["A learned potential took the relaxation's first steps, and DFT finished it. No distortion of lower symmetry was looked for, except any that an order of spins or orbitals brings, so the crystal may be unstable against one.", "The values with spin–orbit coupling rest on a further run, with no atom moved. All the others leave it out.", "The hull is built from a list of measured and predicted phases of these elements, in the same method. Most of those were relaxed by a learned potential and then loosely by DFT, which in a few left the potential's cell as it was.", "In our tests the cohesive energies of 22 transition metals missed by 0.4 eV per atom on average, and a compound carries its elements' errors in proportion.", "The states at the Fermi level are averaged over about 0.1 eV.", "A label such as Ir1 counts that element's sites, in the structure's order.", "The formation energy is relative to hcp Hf, ω-Zr (lower in r²SCAN than its usual form) and fcc Ir.", "Our list of phases has no other structure of this formula, so none was compared."], "values": {"formation_energy_eV_per_atom": -0.832, "energy_above_hull_meV_per_atom": 1, "cohesive_energy_eV_per_atom": 7.71, "band_gap_eV": 0.0, "states_at_fermi_level_per_eV_per_atom": 0.67, "unenhanced_sommerfeld_coefficient_mJ_per_K2_per_mol_of_atoms": 1.57, "density_g_per_cm3": 19.62, "volume_Å3_per_atom": 15.36, "magnetic_order": "none", "formation_energy_with_spin_orbit_eV_per_atom": -0.825, "band_gap_with_spin_orbit_eV": 0.0, "states_at_fermi_level_with_spin_orbit_per_eV_per_atom": 0.69, "dimensions_of_bonding": 3, "is_polar": false, "nearest_neighbours_Å": {"Ir–Ir": 2.78, "Hf–Ir": 2.79, "Zr–Ir": 2.79}, "neighbours": {"Hf": "12 Ir at 2.79 Å [cuboctahedron]", "Zr": "12 Ir (4 at 2.79 and 8 at 2.80 Å) [cuboctahedron]", "Ir1": "4 Zr at 2.79 Å and 8 Ir at 2.80 Å [cuboctahedron]", "Ir2": "4 Hf at 2.79 Å and 8 Ir at 2.79 Å [cuboctahedron]", "Ir3": "8 Ir (4 at 2.78 and 4 at 2.79 Å) and 4 Hf at 2.79 Å [cuboctahedron]", "Ir4": "8 Ir (2 at 2.78, 4 at 2.79 and 2 at 2.80 Å), 2 Hf at 2.79 Å and 2 Zr at 2.80 Å [cuboctahedron]"}, "shortest_distances_of_other_pairs_Å": {"Hf–Hf": 3.93, "Zr–Zr": 3.95, "Hf–Zr": 3.95}, "lowest_mixture_of_other_formulas": [{"formula": "Hf3ZrIr12", "space_group": "P4/mmm", "share_of_atoms": 0.889, "formation_energy_eV_per_atom": -0.837, "structure_is_by_analogy": true}, {"formula": "ZrIr3", "space_group": "Pm-3m", "share_of_atoms": 0.111, "formation_energy_eV_per_atom": -0.802, "structure_is_from": "the Materials Project"}], "energy_above_that_mixture_meV_per_atom": 1}, "structure": {"cell": {"a": 3.946, "c": 11.839}, "sites": [["Hf", "2g", 0, 0, 0.3339], ["Zr", "1a", 0, 0, 0], ["Ir", "1c", 0.5, 0.5, 0], ["Ir", "2e", 0, 0.5, 0.5], ["Ir", "2h", 0.5, 0.5, 0.3335], ["Ir", "4i", 0, 0.5, 0.1676]], "relaxed_in": "r²SCAN", "before_relaxation": {"source": "a guess, made by putting other elements into another crystal's structure, and relaxing or resizing it with learned potentials", "space_group": "P4/mmm", "cell": {"a": 3.95, "c": 11.848}, "sites": [["Hf", "2g", 0, 0, 0.3338], ["Zr", "1a", 0, 0, 0], ["Ir", "1c", 0.5, 0.5, 0], ["Ir", "2e", 0, 0.5, 0.5], ["Ir", "2h", 0.5, 0.5, 0.3338], ["Ir", "4i", 0, 0.5, 0.1673]]}}, "notes_on_the_results": {"notes": ["The relaxed crystal is itself among the listed phases, one built by analogy with a form of Hf₂ZrPt₉.", "No lower state came from starting with parallel spins."]}, "run_times": {"relaxation_and_ground_state": ["The learned potential PET-MAD, first guess at the structure, which DFT may not use (12 atoms): 9 s on 4 vCPUs (AMD EPYC).", "r²SCAN single point, 5 runs (12 atoms): from 16 s (243 k-points, light settings) to 35 s (486 k-points) on 4 vCPUs (Intel Xeon), summing to 2.1 min.", "r²SCAN relaxation, 2 runs (12 atoms): 6 s (196 k-points, 5 steps) and 20 s (486 k-points, 4 steps) on 16 vCPUs.", "r²SCAN single point with band energies (12 atoms, 256 k-points, bands at 126 k-points): 27 s on 16 vCPUs (Intel Xeon).", "r²SCAN single point with density of states (12 atoms, 128 k-points, 1,024-point k-mesh for the density of states): 11 s on 16 vCPUs (Intel Xeon).", "r²SCAN+SOC single point with density of states (12 atoms, 128 k-points, 1,024-point k-mesh for the density of states): 47 s on 16 vCPUs (Intel Xeon).", "Together these used 39 vCPU-minutes."]}}